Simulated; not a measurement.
{"formula": "TlVO(SO4)2", "space_group": "P2_12_12_1", "property": "point defect", "of": {"defect": "interstitial Tl"}, "method": {"name": "HSE06 supercell at one k-point, with the atoms held where r²SCAN left them after a search in PBEsol, and corrected for its size", "program": "VASP 6.6.1, with our DFT code for the band gap and the permittivities, and pydefect 0.10.1 for the correction"}, "notes": ["Charges from +1 to −1 were calculated, in a supercell of 104 atoms whose images lie 9.9 Å apart. There, at one mean-value k-point, away from Γ, VASP relaxed six defect structures with PBEsol, and then, with r²SCAN, the best at each charge that the defect held. A relaxation stops, often at its first step in the second functional, once it is predicted to gain under 4 meV more in the first or 8 meV in the second, and that gain is counted. One that runs out of steps may have up to 50 meV left. The size correction (after Kumagai and Oba) uses a static permittivity of 7.6 to 19.0 by axis.", "Each charge's spin was chosen at a k-point that splits degenerate levels, and in PBEsol unless another came close there, so a higher one may be the true one. Only its likeliest places were calculated, so a lower one may have been missed. Only the nearest neighbours are listed, so longer bonds may be left out.", "In such a compound of Tl and V, HSE06's gap may be too wide as well as too narrow, and the levels' depths err with it.", "The remaining notes are on the crystal's structure and ground state.", "The gap in r²SCAN is typically 20 to 30% too narrow, by our tests."], "caution": "Some of these results are doubtful; see the notes after them.", "structure": {"cell": {"a": 4.945, "b": 8.846, "c": 16.95}, "sites": [["Tl", "4a", 0.2254, 0.0865, 0.4446], ["V", "4a", 0.2471, 0.1692, 0.1918], ["S", "4a", 0.2436, 0.3755, 0.9255], ["S", "4a", 0.2467, 0.7706, 0.1991], ["O", "4a", 0.0214, 0.1928, 0.2855], ["O", "4a", 0.026, 0.9156, 0.6116], ["O", "4a", 0.0463, 0.3327, 0.7383], ["O", "4a", 0.0533, 0.5866, 0.3601], ["O", "4a", 0.2079, 0.2327, 0.6151], ["O", "4a", 0.2138, 0.5176, 0.4889], ["O", "4a", 0.2437, 0.336, 0.163], ["O", "4a", 0.2409, 0.7821, 0.445], ["O", "4a", 0.2459, 0.0828, 0.7371]], "relaxed_in": "r²SCAN", "starting_structure": "a calculated one from the Materials Cloud three-dimensional crystals database, as copied in the data set Massive Atomic Diversity"}, "values": {"host_band_gap_eV": 2.72, "stable_charges": [1, 0], "further_charges_may_be_stable": true, "transition_levels": [{"charges": "+1/0", "above_valence_band_eV": 1.67, "below_conduction_band_eV": 1.05}]}, "ground_state": {"method": "r²SCAN", "program": "our DFT code", "energy_above_hull_meV_per_atom": 0, "magnetic_order": "none"}, "notes_on_the_results": {"notes": ["VASP then ran HSE06 on two of the defect's structures and on the perfect cell, with the atoms held. Those are the states that were stable in r²SCAN or might become so, and the hybrid hasn't tested any other charge. The valence-band top is the perfect cell's highest level, moved by r²SCAN's step from its k-point to the true top, and the gap of 2.7 eV is HSE06's by our DFT code. These values leave out spin–orbit coupling, which hardly changes the ground state's gap.", "As the Fermi level rises through the gap, the defect's charge goes from +1 to 0. (+1/0) lies 1.67 eV above the valence-band top and 1.05 eV below the conduction-band bottom. No negative state was found to be stable in the gap (but no starting structure put a second electron into the first one's distortion).", "Counting from the valence-band top, the study from r²SCAN's energies, in the same gap, has (+1/0) at 1.88 eV. That study's energy at a charge of 0 isn't plain r²SCAN's, whose self-interaction tends to spread a carrier. The trapped electron's energy is taken from its orbital, as calculated in the same structure without that carrier.", "At a charge of +1, it has 5 O at 2.62 to 3.11 Å and 1 Tl at 3.06 Å, and one Tl atom has moved 1.5 Å away from it. At a charge of 0, with one unpaired electron and 82% of the atoms' spin on one V, it has 4 O at 2.56 to 2.98 Å and 1 Tl at 3.12 Å, and one Tl atom has moved 1.4 Å away from it.", "At a charge of 0, HSE06 leaves a force of 1.2 eV/Å, net of any in the perfect cell, on an atom, so that state might gain up to some tenths of an eV by relaxing. With self-interaction taken out, the study in r²SCAN traps an electron 0.84 eV from the conduction-band bottom, at a charge of 0. Methods can differ by half an eV or more on such a carrier, even on one structure."], "on_the_method": {"known_error": "This sort of defect wasn't checked systematically, but donors' levels deeper than 0.1 eV were 0.3 eV from measured ones on average, and anion vacancies' 0.5 eV."}}, "run_times": {"this_property": ["Our DFT code, r²SCAN single point (52 atoms, 12 k-points): 31 s on 4 vCPUs (AMD EPYC).", "Our DFT code, r²SCAN single point (52 atoms, 60 k-points): 28 s on 16 vCPUs (AMD EPYC).", "Our DFT code, HSE06 single point with band energies (52 atoms, 18 k-points, bands at 2 k-points): 5.9 min on 32 vCPUs (AMD EPYC).", "Our DFT code, r²SCAN single point with band energies (52 atoms, 30 k-points, bands at 4 k-points): 21 s on 16 vCPUs (AMD EPYC).", "Our DFT code, r²SCAN DFPT Γ-point phonons, permittivity and Born charges with their ground state (52 atoms, 24 k-points, further k-points of its own for the field's response): 8.4 min on 16 vCPUs (AMD EPYC).", "Our DFT code, r²SCAN DFPT Γ-point phonons with their ground state (52 atoms, 80 k-points): 15 min on 16 vCPUs (AMD EPYC).", "pydefect, finite-size charge corrections, 15 runs: 2 to 5 s each on 4 vCPUs, summing to 42 s.", "Its runs, timed or not, include those on the perfect crystal, and the semilocal search for the defect's structures."]}}